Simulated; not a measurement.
{"material": "amorphous Hf₅₄Ta₄₆ oxide", "nominal_atomic_percent": {"Hf": 16.72, "O": 69.04, "Ta": 14.24}, "how_its_cells_were_made": "The learned potential PET-MAD-S 1.6 cooled 6 melts of about 98 atoms (starting temperature 4500 K) at 98 to 99 K/ps, with its pressure corrected to DFT's, to 45% of their starting temperature, and then to 300 K in a few ps. VASP, in r²SCAN+rVV10 without spin, then relaxed each glass's atoms and volume at 0 K. Springs kept the hot anions from pairing. So fast a quench leaves more disorder than a real glass has, and the composition may really crystallise or unmix.", "cells": 6, "density": {"method": "The volume that VASP's r²SCAN+rVV10 gave after the learned potential's quench.", "known_error": "It was 4% from the measured density (root mean square) in 45 oxide glasses and dense films.", "g_per_cm3": 8.81}, "thermal_conductivity": {"method": "Calculated by the harmonic theory of Allen and Feldman, in r²SCAN+rVV10 without spin, by our plane-wave PAW DFT code. That relaxed each cell's atoms again at its volume, to 0.003 eV/Å, and found its force constants by perturbation theory, at 500 eV and Γ. They were interpolated to 4×4×4 wavevectors, with the long-ranged forces of the Born charges. A mode's diffusivity sums its couplings to the others by the heat flux, and we gave that sum's delta function a Gaussian's standard deviation of 1.1 to 1.2 meV, which is four spacings of the lower half of the modes. The modes have Bose–Einstein statistics, and the structure is frozen at every temperature. Anharmonicity, the long free paths of sound waves, any electrons' heat and a film's interfaces are left out.", "known_error": "It usually reads low, and it failed its check on films. For about 55 bulk oxide glasses at room temperature, it gave a median 0.8 of the measured value, and 0.65 to 1.1 for eight in ten. About a quarter of those were measured as diffusivities, which we multiplied by our own heat capacities. For 19 oxide and nitride films the median was 0.8 too, but that range was 0.5 to 1.6, and it predicted the changes between one laboratory's films no better than assuming none. In–Zn and In–Ga–Zn oxides read 0.45 to 0.75, and no oxide of Hf or Zr could be checked. Other temperatures are nearly unchecked, and the cold values can be much lower still, as Si₃N₄'s was at 100 K.", "numerical_tests": "In tests on three to fourteen oxide cells each, other k-points, a higher cutoff or HSE06 moved the value at 300 K by under 2%. Twice the atoms moved Al₂O₃'s by 2%, and SiO₂'s by −1 ± 8%. VASP's force constants, with our own sum, agreed within 3% in two cells.", "at_300_k_w_per_m_k": 0.797, "its_standard_error_over_the_cells": 0.02, "by_cell_at_300_k_w_per_m_k": {"1": 0.754, "2": 0.793, "3": 0.791, "4": 0.891, "5": 0.804, "6": 0.751}, "thermal_diffusivity_at_300_k_mm2_per_s": 0.324, "by_temperature_w_per_m_k": {"100 K": 0.393, "150 K": 0.539, "200 K": 0.651, "250 K": 0.735, "300 K": 0.797, "400 K": 0.877, "500 K": 0.923, "600 K": 0.951}}, "minimum_thermal_conductivity": {"method": "Cahill and Pohl's formula, for comparison, with the speeds of sound from Voigt's averages of VASP's r²SCAN+rVV10 elastic constants. For those a learned potential proposed how the ions follow a strain.", "known_error": "For about 75 oxides and nitrides, the value at 300 K was a median 1.0 times the measured one, and 0.7 to 1.6 for eight in ten. Such cells' Young's moduli average about a fifth under the measured ones, so the speeds are probably a tenth low.", "longitudinal_and_transverse_speeds_km_per_s": [4.44, 2.37], "at_300_k_w_per_m_k": 0.86, "at_high_temperature_w_per_m_k": 0.94}, "thermodynamics": {"method": "Our harmonic sums over the same r²SCAN+rVV10 modes of our DFT code, at constant volume.", "known_error": "They weren't checked against measurements. They leave out anharmonicity, expansion, the glass transition and the configurational entropy.", "heat_capacity_j_per_g_k": {"100 K": 0.119, "150 K": 0.175, "200 K": 0.22, "250 K": 0.254, "300 K": 0.279, "400 K": 0.312, "500 K": 0.331, "600 K": 0.343}, "vibrational_entropy_at_300_k_j_per_k_and_mole_of_atoms": 20.1, "zero_point_energy_mev_per_atom": 70.1}, "vibrations": {"method": "Our sums over the same harmonic r²SCAN+rVV10 modes and Allen–Feldman diffusivities of our DFT code, with the cells pooled. A participation ratio is 1 where all atoms share a mode's energy equally.", "known_error": "They weren't checked against measurements. In four cells of various glasses, VASP's wavenumbers agreed within about 5 cm⁻¹ (root mean square). So small a cell describes the lowest band poorly, and overstates a localised mode's participation ratio.", "columns": ["per cent of the modes", "their mean diffusivity in mm²/s", "per cent of the conductivity at 300 K", "their mean participation ratio at Γ", "per cent of the infrared intensity at Γ, by the Born charges of every cell"], "by_wavenumber_per_cm": {"0 to 100": [10.3, 0.501, 21.2, 0.24, 0.8], "100 to 200": [18.8, 0.348, 26.0, 0.31, 4.6], "200 to 300": [15.2, 0.264, 14.7, 0.36, 14.9], "300 to 400": [13.2, 0.296, 12.9, 0.33, 22.0], "400 to 500": [12.6, 0.273, 9.8, 0.3, 17.7], "500 to 600": [10.5, 0.265, 6.7, 0.25, 16.4], "600 to 700": [8.4, 0.298, 4.9, 0.25, 11.8], "700 to 800": [5.1, 0.333, 2.6, 0.24, 6.4], "800 to 900": [4.2, 0.199, 1.0, 0.15, 3.8], "900 to 1000": [1.7, 0.096, 0.2, 0.06, 1.6], "1000 to 1100": [0.1, 0.004, 0.0, 0.04, 0.0]}}, "dielectric_response": {"method": "Perturbation theory in r²SCAN+rVV10 by our DFT code, on a shifted 2×2×2 mesh, with the ions' part from the harmonic modes at Γ. One soft mode can dominate that part in a cell, so these are medians over every cell.", "known_error": "These weren't themselves checked against measurements. In 356 oxide cells both constants were a median 2% above those of a method in VASP, whose static constant erred by about 25% against measured oxides. That one was 1.6 to 1.8 times too high for five of nine films with much La or Zr, and only 0.4 to 0.6 of the four highest measured constants, those of Nb₂O₅, SrTa₂O₆, LaLuO₃ and a bismuth borate.", "electronic_dielectric_constant": 4.48, "static_dielectric_constant": 19.9, "mean_born_charges_e": {"Hf": 5.21, "O": -2.49, "Ta": 5.92}}, "run_times": ["r²SCAN+rVV10 relaxation, perturbation theory with a field and Allen–Feldman sums in our DFT code, 6 runs (97 to 100 atoms): 665 to 851 s each on 16 vCPUs (AMD EPYC)."]}